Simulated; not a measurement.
{"formula": "La3Pd7B2", "space_group": "R-3m", "property": "optical response and colour of a metal", "method": {"name": "r²SCAN", "program": "dft", "known_error": "In our tests on 21 metals, its reflectance near 633 nm missed the measured one by 4 percentage points in the median, but by 19 to 28 in copper, TiN and AuAl₂, and in an earlier test by 38 in VN."}, "notes": ["The spectrum is that of independent particles, without local fields or spin–orbit coupling. The free electrons' damping isn't calculated, but taken as 0.1 eV. The transitions between bands are smeared by 0.1 eV, and their lifetimes, which would smooth peaks and dips, are left out.", "A reflectance is a flat surface's at normal incidence, and the colour is that of its mirror reflection in daylight. They and ε are means over polarisations. The film is free-standing and has that mean ε, and the sunlight is AM1.5G. The sphere is far smaller than the wavelength, and a value for a range is a mean over photon energy.", "r²SCAN misplaces the f levels of La, so the transitions from or to them are unreliable.", "The lowest plasmon is taken as the first energy at which ε₁ rises through zero with an ε₂ under 2, or under 5 if that zero is sharp. The strongest peak of energy loss can lie far higher. Over 8 eV ε₁ often grazes zero, so the plasmon can be many eV wide, and another zero could have counted. Its energy hasn't been tested against measurement."], "structure": {"cell": {"a": 5.578, "c": 23.182}, "sites": [["La", "3a", 0, 0, 0], ["La", "6c", 0, 0, 0.1444], ["Pd", "3b", 0, 0, 0.5], ["Pd", "18h", 0.1665, 0.8335, 0.398], ["B", "6c", 0, 0, 0.3315]], "relaxed_in": "r²SCAN", "starting_structure": "a guess, made by putting other elements into a structure that a learned potential had relaxed, and scaling its cell"}, "values": {"unscreened_plasma_energy_of_free_electrons_eV": 3.26, "least_unscreened_plasma_energy_over_polarisations_eV": 3.02, "polarisation_of_plasmon_and_onset": "along c", "lowest_plasmon_eV": 11.06, "interband_onset_eV": null, "reflectance_percent": {"450 nm": 48, "550 nm": 50, "633 nm": 54, "650 nm": 54}, "permittivity_at_633_nm": {"ε1": -0.75, "ε2": 19}, "interband_ε2": {"0.5 eV": 52, "0.75 eV": 38, "1 eV": 33, "1.25 eV": 29, "1.5 eV": 25, "2 eV": 18, "3 eV": 15, "5 eV": 7.8}, "plasmonic_quality_−ε1/ε2_at_633_nm": 0.04, "colour_CIELAB": {"L*": 76, "a*": 3, "b*": 2, "C*": 3}, "sunlight_absorbed_by_an_opaque_piece_percent": 44, "daylight_through_a_10_nm_film_percent": 27, "width_of_hyperbolic_range_eV": 0.0, "absorption_of_a_small_sphere_in_water_um2_per_um3": {"400 to 700 nm": 15, "700 to 1350 nm": 5.3}, "mean_interband_ε2_from_800_to_2500_nm": 34}, "ground_state": {"method": "r²SCAN", "program": "dft", "energy_above_hull_meV_per_atom": 121, "magnetic_order": "none"}, "notes_on_the_results": {"notes": ["The free electrons' plasma energy is 3.26 eV (3.0 across c and 3.7 along c). The plasmon is given for light polarised along c, where the crystal conducts best. That polarisation's ε₁ first rises through zero at 1.84 eV, but with an ε₂ of 21 that is too damped to count as a plasmon. The lowest zero that is sharp, or has little loss, is the plasmon at 11.06 eV.", "For light polarised along c, the ε₂ of the transitions between bands is already over 1 at 0.3 eV, the lowest energy that is looked at, so no onset is given. A clear window, in which it stays under 1 just above the plasmon, is looked for only where the plasmon lies under 5 eV.", "At 633 nm, by axis, ε is −1.3 + 18i across c and 0.26 + 22i along c.", "The absorption of a small sphere of it in water has no strong, clear peak between 0.5 and 5 eV, but rises to 67 μm² per μm³ by 5 eV. The sphere's plasmon needs ε₁ near −3.5 and a small ε₂.", "From 2.45 eV to 3.50 eV, ε₁ is negative for one polarisation and positive for another, and that is the widest of several such stretches. But to count as hyperbolic it has to be larger in size than ε₂ in both, and no such range is 0.05 eV wide. Within that stretch it comes nearest at 2.90 eV, where ε is 2.3 + 14i across c and −3.0 + 18i along c."]}, "run_times": {"this_property": ["r²SCAN single point with independent-particle optics (12 atoms, 320 k-points, 217 bands, k·p interpolation between the k-points): 2.7 min on 4 vCPUs (Intel Xeon)."]}}